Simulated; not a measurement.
{"formula": "U2Pt2In", "space_group": "P4/mbm", "property": "a calculation that gave no result", "of": {"calculation": "a slab", "settings": {"faces": 3, "most_electrons": 2100, "hybrid_electrons": 1200, "states": true, "thickness": 12, "hybrid": false}, "face": "(1 0 0)", "cut": "2 of 2"}, "method": {"name": "a slab, for the crystal as relaxed in r²SCAN", "program": "dft"}, "notes": ["The remaining notes are on the crystal's structure and ground state.", "A partly filled 5f shell has several states in r²SCAN, and a calculation can end in one that is up to 0.1 eV per atom above the lowest, with another gap and another ranking of the magnetic orders. In our tests, r²SCAN's volumes for metals with moments on uranium ran from 4% too small to 7% too large.", "DFT can miss strong correlation in the 5f bands of uranium, so the real states at the Fermi level may be quite different.", "r²SCAN can give a metal moments that are too large, or that the real one lacks, and can choose the wrong order."], "caution": "Some of these results are doubtful; see the notes after them.", "structure": {"cell": {"a": 7.784, "c": 3.733}, "sites": [["U", "4g", 0.1721, 0.6721, 0], ["Pt", "4h", 0.3689, 0.8689, 0.5], ["In", "2b", 0, 0, 0.5]], "relaxed_in": "r²SCAN", "starting_structure": "a calculated one from the Materials Project"}, "ground_state": {"method": "r²SCAN", "program": "dft", "energy_above_hull_meV_per_atom": 0, "magnetic_order": "antiferromagnetic"}, "notes_on_the_results": {"notes": ["Those differ slightly, which adds to the error of any difference between the runs, and can by itself fail a check.", "The slab of (1 0 0) gave no values. A run needed more time or memory than it was given.", "The remaining notes are on the crystal's structure and ground state.", "The ground state's moments on uranium are the spins alone, without the orbital moments that spin–orbit coupling brings. The real moments on uranium, and their order, may be quite different, and in many such metals they vanish.", "In its magnetic order, a distortion shifts atoms by up to 0.01 Å, which is averaged out in the structure that is given."]}, "run_times": {"this_calculation": ["The learned potential PET-OMat, first guess at the structure, which DFT may not use (20 atoms): 7 s on 4 vCPUs (AMD EPYC).", "The learned potential PET-OMat, screening and relaxations of candidate slabs, 3 runs (at most 96 atoms): from 84 s (1 face) to 3.2 min (8 faces) on 16 vCPUs (AMD EPYC), summing to 6.3 min.", "r²SCAN relaxation in a fixed cell, 2 runs (40 atoms, 20 k-points, spin-polarised, cell with vacuum, 6 steps): 10 to 11 min each on 16 vCPUs (AMD EPYC).", "r²SCAN single point, 4 runs (spin-polarised): from 4.7 min (20 atoms, 546 k-points) to 12 min (40 atoms, 40 k-points, cell with vacuum) on 16 vCPUs (AMD EPYC), summing to 31 min.", "r²SCAN relaxation in a fixed cell, with its SCF unconverged, 4 runs (40 atoms, spin-polarised, cell with vacuum): from 16 min (25 k-points) to 71 min (20 k-points) on 16 vCPUs, summing to 2.9 h.", "r²SCAN relaxation in a fixed cell, with its SCF unconverged, 2 runs (80 atoms, 15 k-points, spin-polarised, cell with vacuum): 18 to 34 min each on 32 vCPUs (AMD EPYC).", "r²SCAN relaxation in a fixed cell, unfinished (40 atoms, 25 k-points, spin-polarised, cell with vacuum): 5.0 h on 32 vCPUs (AMD EPYC).", "r²SCAN relaxation in a fixed cell, out of memory, 2 runs (spin-polarised, cell with vacuum): 3 s (40 atoms, 20 k-points) and 5 s (80 atoms, 15 k-points) on 32 vCPUs (AMD EPYC).", "r²SCAN relaxation in a fixed cell (40 atoms, 20 k-points, spin-polarised, cell with vacuum, 5 steps): 3.8 h on 32 vCPUs (Intel Xeon).", "r²SCAN single point, with its SCF unconverged (40 atoms, 40 k-points, spin-polarised, cell with vacuum): 71 min on 16 vCPUs (AMD EPYC).", "r²SCAN single point (40 atoms, 40 k-points, spin-polarised, cell with vacuum): 2.9 h on 32 vCPUs (Intel Xeon).", "Together these used 483 vCPU-hours."]}}